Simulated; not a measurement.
{"material": "Tl(0001) on ZrC(110) (rock salt structure)", "family": "metal films on conducting carbides and nitrides", "design": {"metal": "Tl(0001)", "substrate": "ZrC(110)"}, "interface": "Tl(0001) on ZrC(110) (rock salt structure)", "metal_structure": "hcp", "model": "A clean film on a clean face, at 0 K. It is strained to a common cell with at least six of its atoms to a layer, and never to a smaller one or a multiple of that, even where the two lattices match, so it usually meets the face at many different sites. The work of adhesion is the work to part them, or twice the metal's surface energy if that is less. The contact angle follows from it by the Young–Dupré equation.", "method": "r²SCAN+rVV10 with PAW at 450 eV, in the DFT code. The learned potential PET-MAD searched for the face's reconstruction and the film's placing, and DFT relaxed the lowest that it found, with the ceramic's lower half held and the film's outer layers rigid. There is no dipole correction. The ceramic's surface energy is that of the lowest reconstruction that PET-MAD found in short searches of the face's smallest cell and of larger ones, by r²SCAN+rVV10, with its own PAW datasets and a smooth cutoff centred on 390 eV. It was relaxed on the slab's top, and the underside's share was taken off, so that the value is for a slab with it on both faces. A longer search might lower it. Each material's crystal, the ceramic's surface energy, the metal's and an insulator's band edges were calculated once beforehand, and aren't among this design's timed runs. The crystals and edges are from the DFT code, and a surface energy whose method isn't given above is from the DFT code.", "check_against_measurements": {"summary": "The work of adhesion was compared with published wetting, mostly read at second hand (Samsonov 1980, Xiao 1996, Nicholas 1998, Frage 2002, and others). Nearly all is of liquid drops, whose works were divided by 0.78, the median ratio of the liquids' measured tensions to the calculated surface energies. Only six pairs on these crystals were scored, too few for a verdict. Changes between Ag, Cu, Co and Ni on TiN were 0.89 J/m² off, against 1.68 for predicting none. The one change of substrate was 2.7 J/m² off, against a single doubtful angle for Co on ZrN, so the least change is supported only for a change of metal. On TiN and TiC, Ag, Cu, Co and Sn came out 0.5 to 1.2 J/m² too high. Pairs that reacted in the laboratory or were disputed were left out, though some are allowed here, such as Co on TiC. The angle was not scored, and the height is unchecked. Those six are all on the rock salt structure. Two that were found later, Cu on Mo₂C and Ag on Ti₂SnC, were missed by 0.1 and 0.2 J/m². The second was calculated to wet fully, so its value is just twice silver's surface energy. The other structures are unchecked, as are films of Sb, Bi and compounds.", "properties": {"work of adhesion": {"bar": "missed, with an error in a change of 1.30 J/m² where at most 0.45 was allowed, on 4 independent changes where 8 were needed", "least_change_taken_as_resolved": "1.5 J/m²"}}}, "caution": "Some of these results are doubtful; see the notes after them.", "work_of_adhesion_J_per_m2": null, "work_to_part_J_per_m2": null, "work_to_part_before_sides_relax_J_per_m2": null, "work_to_part_by_PET_MAD_J_per_m2": null, "given_back_as_sides_relax_J_per_m2": null, "contact_angle_degrees": null, "metal_surface_energy_J_per_m2": 0.47, "ceramic_surface_energy_mean_of_both_faces_J_per_m2": 3.29, "first_layer_above_highest_ceramic_atom_angstrom": 2.36, "first_layer_to_nearest_ceramic_atom": {"Tl–Zr": {"least_angstrom": 3.18, "mean_angstrom": 3.29, "film_atoms": 11, "film_atoms_near_the_least": 11, "near_means_within_angstrom": 0.35}, "Tl–C": {"least_angstrom": 2.35, "mean_angstrom": 3.06, "film_atoms": 11, "film_atoms_near_the_least": 6, "near_means_within_angstrom": 0.35}}, "in_the_top_angstrom_of_a_cell_of_the_bare_face": "1 C and 1 Zr, for the reconstruction under the film", "area_angstrom2": 109.5, "film_principal_strains": [0.0033, -0.0591], "angle_as_laid_between_film_shortest_in_plane_bond_and_face_shortest_repeat_degrees": 23.0, "k_mesh": [5, 2, 1], "structure_relaxed_by_PET_MAD": {"cell_angstrom": [[3.326, 4.703, 0.0], [-16.628, 9.406, 0.0], [0.0, 0.0, 28.665]], "elements": ["Zr", "Zr", "Zr", "Zr", "Zr", "Zr", "Zr", "C", "C", "C", "C", "C", "C", "C", "Zr", "Zr", "Zr", "Zr", "Zr", "Zr", "Zr", "C", "C", "C", "C", "C", "C", "C", "Zr", "Zr", "Zr", "Zr", "Zr", "Zr", "Zr", "C", "C", "C", "C", "C", "C", "C", "Zr", "Zr", "Zr", "Zr", "Zr", "Zr", "Zr", "C", "C", "C", "C", "C", "C", "C", "Zr", "Zr", "Zr", "Zr", "Zr", "Zr", "Zr", "C", "C", "C", "C", "C", "C", "C", "Tl", "Tl", "Tl", "Tl", "Tl", "Tl", "Tl", "Tl", "Tl", "Tl", "Tl", "Tl", "Tl", "Tl", "Tl", "Tl", "Tl", "Tl", "Tl", "Tl", "Tl", "Tl", "Tl", "Tl", "Tl", "Tl", "Tl", "Tl", "Tl", "Tl", "Tl", "Tl", "Tl", "Tl", "Tl", "Tl", "Tl", "Tl", "Tl", "Tl", "Tl", "Tl", "Tl", "Tl"], "positions_angstrom": [[-11.637, 11.759, 5.546], [-11.637, 7.056, 5.546], [-4.986, 7.056, 5.546], [-8.311, 7.056, 5.546], [-1.66, 7.056, 5.546], [-14.962, 11.759, 5.546], [-1.66, 2.353, 5.546], [-11.64, 9.406, 5.5], [-8.315, 9.406, 5.5], [-4.989, 4.703, 5.5], [-4.989, 9.406, 5.5], [-1.664, 4.703, 5.5], [-14.966, 9.406, 5.5], [1.662, 4.703, 5.5], [-13.301, 9.407, 7.051], [-9.976, 9.407, 7.051], [-6.65, 4.704, 7.051], [-6.65, 9.407, 7.051], [-3.324, 4.704, 7.051], [-16.626, 9.407, 7.051], [0.001, 4.704, 7.051], [-13.301, 11.759, 7.003], [-9.975, 11.759, 7.003], [-6.65, 7.056, 7.003], [-9.975, 7.056, 7.003], [-3.324, 7.056, 7.003], [0.001, 2.353, 7.003], [-3.324, 2.353, 7.003], [-11.639, 11.758, 8.739], [-11.639, 7.054, 8.739], [-4.988, 7.054, 8.739], [-8.314, 7.054, 8.739], [-1.663, 7.054, 8.739], [1.663, 2.352, 8.739], [-1.663, 2.352, 8.739], [-11.639, 9.406, 8.739], [-8.314, 9.406, 8.739], [-4.988, 4.703, 8.739], [-8.314, 4.703, 8.739], [-1.663, 4.703, 8.739], [-14.965, 9.406, 8.739], [1.663, 4.703, 8.739], [-13.31, 9.402, 10.447], [-9.988, 9.399, 10.438], [-6.653, 4.702, 10.44], [-6.666, 9.397, 10.456], [-3.313, 4.707, 10.455], [0.005, 0.002, 10.451], [0.008, 4.707, 10.436], [-13.301, 11.754, 10.47], [-9.992, 11.753, 10.468], [-6.654, 7.049, 10.48], [-9.98, 7.048, 10.46], [-3.324, 7.054, 10.48], [0.014, 2.35, 10.469], [-3.324, 2.353, 10.46], [-11.654, 11.747, 11.973], [-11.645, 7.033, 11.949], [-4.992, 7.052, 11.962], [-8.34, 7.047, 11.964], [-1.644, 7.057, 11.96], [-14.953, 11.766, 11.972], [-1.659, 2.368, 11.948], [-11.64, 9.402, 12.01], [-8.309, 9.396, 11.999], [-4.986, 4.707, 11.986], [-8.314, 4.696, 11.988], [-1.662, 4.712, 11.994], [-14.962, 9.406, 12.014], [1.671, 4.709, 12.009], [-6.606, 14.328, 13.88], [-7.144, 11.316, 14.813], [-10.055, 16.462, 14.957], [-9.988, 13.616, 13.94], [-16.65, 13.88, 13.875], [-13.277, 14.627, 13.991], [-19.319, 15.915, 14.834], [-15.998, 16.853, 14.904], [-21.383, 18.668, 14.329], [-18.4, 18.926, 14.339], [-20.51, 21.709, 14.814], [-9.549, 11.43, 17.122], [-6.412, 12.762, 17.592], [-12.168, 13.604, 17.407], [-9.133, 14.758, 17.556], [-14.872, 15.612, 17.608], [-11.977, 17.003, 17.427], [-17.68, 17.823, 17.558], [-14.594, 19.091, 17.39], [-20.382, 19.905, 17.537], [-20.771, 16.561, 17.585], [-23.408, 18.756, 17.516], [-7.152, 14.295, 20.406], [-7.454, 10.875, 20.406], [-9.873, 16.433, 20.406], [-10.175, 13.012, 20.406], [-15.92, 13.868, 20.406], [-12.896, 15.15, 20.406], [-18.64, 16.005, 20.406], [-15.617, 17.288, 20.406], [-21.361, 18.143, 20.406], [-18.338, 19.426, 20.406], [-21.059, 21.563, 20.406], [-9.369, 11.16, 23.165], [-6.346, 12.442, 23.165], [-12.09, 13.297, 23.165], [-9.067, 14.58, 23.165], [-14.811, 15.435, 23.165], [-11.788, 16.718, 23.165], [-17.532, 17.573, 23.165], [-14.509, 18.856, 23.165], [-20.253, 19.711, 23.165], [-20.555, 16.29, 23.165], [-23.276, 18.428, 23.165]]}, "structure_relaxed_by_DFT": {"cell_angstrom": [[3.326, 4.703, 0.0], [-16.628, 9.406, 0.0], [0.0, 0.0, 28.665]], "elements": ["Zr", "Zr", "Zr", "Zr", "Zr", "Zr", "Zr", "C", "C", "C", "C", "C", "C", "C", "Zr", "Zr", "Zr", "Zr", "Zr", "Zr", "Zr", "C", "C", "C", "C", "C", "C", "C", "Zr", "Zr", "Zr", "Zr", "Zr", "Zr", "Zr", "C", "C", "C", "C", "C", "C", "C", "Zr", "Zr", "Zr", "Zr", "Zr", "Zr", "Zr", "C", "C", "C", "C", "C", "C", "C", "Zr", "Zr", "Zr", "Zr", "Zr", "Zr", "Zr", "C", "C", "C", "C", "C", "C", "C", "Tl", "Tl", "Tl", "Tl", "Tl", "Tl", "Tl", "Tl", "Tl", "Tl", "Tl", "Tl", "Tl", "Tl", "Tl", "Tl", "Tl", "Tl", "Tl", "Tl", "Tl", "Tl", "Tl", "Tl", "Tl", "Tl", "Tl", "Tl", "Tl", "Tl", "Tl", "Tl", "Tl", "Tl", "Tl", "Tl", "Tl", "Tl", "Tl", "Tl", "Tl", "Tl", "Tl", "Tl"], "positions_angstrom": [[-11.637, 11.759, 5.546], [-11.637, 7.056, 5.546], [-4.986, 7.056, 5.546], [-8.311, 7.056, 5.546], [-1.66, 7.056, 5.546], [-14.962, 11.759, 5.546], [-1.66, 2.353, 5.546], [-11.64, 9.406, 5.5], [-8.315, 9.406, 5.5], [-4.989, 4.703, 5.5], [-4.989, 9.406, 5.5], [-1.664, 4.703, 5.5], [-14.966, 9.406, 5.5], [1.662, 4.703, 5.5], [-13.301, 9.407, 7.051], [-9.976, 9.407, 7.051], [-6.65, 4.704, 7.051], [-6.65, 9.407, 7.051], [-3.324, 4.704, 7.051], [-16.626, 9.407, 7.051], [0.001, 4.704, 7.051], [-13.301, 11.759, 7.003], [-9.975, 11.759, 7.003], [-6.65, 7.056, 7.003], [-9.975, 7.056, 7.003], [-3.324, 7.056, 7.003], [0.001, 2.353, 7.003], [-3.324, 2.353, 7.003], [-11.639, 11.758, 8.739], [-11.639, 7.054, 8.739], [-4.988, 7.054, 8.739], [-8.314, 7.054, 8.739], [-1.663, 7.054, 8.739], [1.663, 2.352, 8.739], [-1.663, 2.352, 8.739], [-11.639, 9.406, 8.739], [-8.314, 9.406, 8.739], [-4.988, 4.703, 8.739], [-8.314, 4.703, 8.739], [-1.663, 4.703, 8.739], [-14.965, 9.406, 8.739], [1.663, 4.703, 8.739], [-13.302, 9.404, 10.41], [-9.98, 9.405, 10.404], [-6.656, 4.703, 10.4], [-6.656, 9.407, 10.421], [-3.326, 4.701, 10.402], [0.007, 0.001, 10.414], [0.0, 4.704, 10.415], [-13.294, 11.755, 10.467], [-9.977, 11.754, 10.467], [-6.653, 7.056, 10.45], [-9.978, 7.055, 10.454], [-3.334, 7.052, 10.461], [0.008, 2.354, 10.469], [-3.331, 2.351, 10.464], [-11.638, 11.743, 11.977], [-11.626, 7.035, 11.954], [-5.015, 7.066, 11.948], [-8.316, 7.065, 11.954], [-1.677, 7.042, 11.958], [-14.945, 11.77, 11.97], [-1.666, 2.36, 11.959], [-11.619, 9.408, 12.001], [-8.293, 9.399, 11.982], [-5.025, 4.702, 11.966], [-8.341, 4.708, 11.968], [-1.681, 4.712, 11.993], [-14.951, 9.402, 11.991], [1.67, 4.696, 11.99], [-6.477, 14.076, 13.843], [-6.714, 10.903, 14.671], [-10.002, 16.461, 15.075], [-9.917, 13.763, 13.806], [-16.625, 14.006, 13.849], [-13.227, 14.474, 13.854], [-18.788, 16.498, 15.202], [-15.325, 16.626, 15.172], [-20.275, 18.852, 13.873], [-16.846, 18.896, 13.788], [-19.841, 21.838, 14.791], [-9.918, 11.531, 16.171], [-6.954, 12.681, 17.493], [-12.3, 13.681, 17.527], [-9.285, 14.846, 17.679], [-15.103, 15.521, 17.915], [-12.258, 17.069, 17.177], [-17.88, 17.964, 17.794], [-14.894, 19.149, 17.625], [-20.872, 19.848, 17.343], [-21.188, 16.571, 17.519], [-24.001, 18.736, 17.544], [-7.391, 14.434, 20.434], [-7.693, 11.013, 20.434], [-10.112, 16.571, 20.434], [-10.414, 13.151, 20.434], [-16.158, 14.006, 20.434], [-13.135, 15.289, 20.434], [-18.879, 16.144, 20.434], [-15.856, 17.426, 20.434], [-21.6, 18.281, 20.434], [-18.577, 19.564, 20.434], [-21.298, 21.702, 20.434], [-9.608, 11.298, 23.192], [-6.585, 12.581, 23.192], [-12.329, 13.436, 23.192], [-9.306, 14.718, 23.192], [-15.05, 15.574, 23.192], [-12.026, 16.856, 23.192], [-17.77, 17.711, 23.192], [-14.747, 18.994, 23.192], [-20.491, 19.849, 23.192], [-20.794, 16.429, 23.192], [-23.514, 18.566, 23.192]]}, "notes_on_the_results": {"warnings": ["The first layer's atoms have moved sideways against one another by 0.8 Å in rms, so that layer has turned or rearranged under the rest of the film, and the results are for that structure.", "The film wasn't laid on the reconstruction whose surface energy is given, but on a costlier one. On the lower one its height, its structure and any barrier could differ a good deal."], "why_null": "Values of work_of_adhesion_J_per_m2, work_to_part_J_per_m2, work_to_part_before_sides_relax_J_per_m2, work_to_part_by_PET_MAD_J_per_m2, given_back_as_sides_relax_J_per_m2 and contact_angle_degrees that aren't known to be sound are left out."}, "run_times": ["search of a film's placings with PET-MAD (114 atoms): 84 s on 16 vCPUs (AMD EPYC).", "r²SCAN+rVV10 relaxation of a slab, 5 runs (44 to 114 atoms): 40 to 1,862 s each on 16 vCPUs (AMD EPYC, Intel Xeon)."]}